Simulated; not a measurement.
{"formula": "Yb2P2O7", "space_group": "C2/m", "property": "a calculation that gave no result", "of": {"calculation": "an absorption spectrum with spin–orbit coupling", "settings": {"gap": "HSE06", "wavelength": 589, "thickness": 500}}, "method": {"name": "an absorption spectrum with spin–orbit coupling, for the crystal as relaxed in r²SCAN", "program": "dft"}, "notes": ["The remaining notes are on the crystal's structure and ground state.", "r²SCAN binds trivalent Yb too weakly, by about 0.6 eV for each Yb atom beyond its usual error, and divalent YbCl₂ by 0.4, in our tests against measurement. It also puts Yb's filled 4f levels too high, which narrows the gap of a compound of divalent Yb or closes it.", "The ground state's two gaps alone don't show whether spin–orbit coupling has inverted the bands.", "With spin–orbit coupling a gap in r²SCAN is usually too narrow, unless the bands are inverted, so it needn't be nearer the real one than the gap without."], "caution": "The crystal's structure or ground state is in some doubt; see the notes after the results.", "structure": {"cell": {"a": 6.892, "b": 9.234, "c": 4.688, "beta": 100.58}, "sites": [["Yb", "4g", 0, 0.3072, 0], ["P", "4i", 0.2135, 0, 0.413], ["O", "2c", 0, 0, 0.5], ["O", "4i", 0.3594, 0, 0.698], ["O", "8j", 0.2261, 0.1372, 0.236]], "relaxed_in": "r²SCAN", "starting_structure": "a calculated one from the Alexandria database"}, "ground_state": {"method": "r²SCAN", "program": "dft", "energy_above_hull_meV_per_atom": 122, "magnetic_order": "none"}, "notes_on_the_results": {"notes": ["With spin–orbit coupling r²SCAN's bands have no gap, against 0.16 eV without it, and a metal's spectrum with the coupling hasn't been set up here.", "The remaining notes are on the crystal's structure and ground state.", "In r²SCAN, a gap as narrow as this crystal's is often half the real one, or less."]}, "run_times": {"this_calculation": ["r²SCAN single point (11 atoms, 75 k-points): 12 s on 4 vCPUs (Intel Xeon).", "r²SCAN+SOC single point with band energies (11 atoms, 120 k-points, with a search for the band edges over many further k-points): 17 s on 16 vCPUs (AMD EPYC).", "Together these used 5.3 vCPU-minutes."]}}